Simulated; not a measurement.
{"formula": "Pt3AuO6", "space_group": "Cmmm", "property": "a calculation that gave no result", "of": {"calculation": "magnetocrystalline anisotropy", "settings": {"functional": "r2SCAN", "self-consistent": false}}, "method": {"name": "magnetocrystalline anisotropy, for the crystal as relaxed in r²SCAN", "program": "dft"}, "notes": ["The remaining notes are on the crystal's structure and ground state.", "Without a U, r²SCAN can turn an insulating oxide or halide with moments into a metal.", "r²SCAN can give a metal moments that are too large, or that the real one lacks, and can choose the wrong order."], "structure": {"cell": {"a": 7.306, "b": 10.348, "c": 3.124}, "sites": [["Pt", "2a", 0, 0, 0], ["Pt", "4f", 0.25, 0.25, 0.5], ["Au", "2b", 0.5, 0, 0], ["O", "4j", 0, 0.3384, 0.5], ["O", "8p", 0.1988, 0.1314, 0]], "relaxed_in": "r²SCAN", "starting_structure": "a calculated one from the Alexandria database"}, "ground_state": {"method": "r²SCAN", "program": "dft", "energy_above_hull_meV_per_atom": 102, "magnetic_order": "ferromagnetic"}, "notes_on_the_results": {"notes": ["The anisotropy is not settled, since the spins' response to spin–orbit coupling could not be solved."]}, "run_times": {"this_calculation": ["r²SCAN single point with force-theorem magnetic anisotropy, stopped by an error (10 atoms, 360 k-points, spin-polarised): 28 s on 16 vCPUs (AMD EPYC)."]}}